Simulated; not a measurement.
{"formula": "In4SnS8", "space_group": "R3m", "property": "Mössbauer parameters", "of": {"nucleus": "119Sn"}, "method": {"name": "r²SCAN", "program": "dft", "known_error": "In our tests its isomer shifts missed 27 measured ones by 0.12 mm/s on average, and its splittings were typically a quarter off, and too large for tin(II)."}, "notes": ["The parameters are for atoms at rest. Velocities are for the γ ray of 23.87 keV. The splitting has the sign of eQVzz, for the excited level's tabulated quadrupole moment Q of −132 mb (Stone, IAEA, INDC(NDS)-0833, 2021).", "The isomer shift is against CaSnO₃ or SnO₂, from the density at the nucleus by a straight line that is fitted to the measured shifts of 27 sites. How well it ranks similar crystals hasn't been tested.", "Spin–orbit coupling is left out, which can move the gradients at and beside In and Sn. In our tests it moved some heavy elements' by next to nothing, and Bi's in Bi₂Se₃ by over half."], "values": {"sites": {"Sn": {"isomer_shift_mm_per_s": 1.16, "quadrupole_splitting_mm_per_s": -0.33, "Vzz_1e21_V_per_m2": 4.03, "asymmetry": 0, "Vzz_axis": "along c"}}}, "structure": {"cell": {"a": 7.594, "c": 18.581}, "sites": [["In", "3a", 0, 0, 0], ["In", "9b", 0.1541, 0.8459, 0.4657], ["Sn", "3a", 0, 0, 0.6203], ["S", "3a", 0, 0, 0.3831], ["S", "3a", 0, 0, 0.8668], ["S", "9b", 0.1543, 0.8457, 0.7147], ["S", "9b", 0.1715, 0.8285, 0.2159]], "relaxed_in": "r²SCAN", "starting_structure": "a calculated one from the Materials Project"}, "ground_state": {"method": "r²SCAN", "program": "dft", "energy_above_hull_meV_per_atom": 19, "magnetic_order": "none"}, "notes_on_the_results": {"notes": ["By Löwdin's projections, Sn's valence shell holds 1.17 s and 1.94 p electrons, of which the p orbital along the axis of Vzz holds 0.63 electrons, and the two across it 0.65 each on average. These counts move charge from anions to cations, so they compare only between sites with like neighbours, and to about 0.03 electron. In our tests an imbalance of under 0.2 electron followed the gradient poorly. In a few test crystals an s electron was worth about +3.6 mm/s of shift, and a p electron −0.4.", "The remaining notes are on the crystal's structure and ground state.", "At its size, the gap in r²SCAN is typically 20 to 40% too narrow, by our tests, and can be under half the real one."]}, "run_times": {"this_property": ["r²SCAN single point with electric field gradients (13 atoms, 5×5×5 k-mesh): 11 s on 4 vCPUs (AMD EPYC).", "r²SCAN single point (13 atoms, 5×5×5 k-mesh): 16 s on 4 vCPUs (AMD EPYC).", "Together these used 1.8 vCPU-minutes."]}}